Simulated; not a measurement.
{"formula": "LiZrPt", "space_group": "Cmcm", "property": "electric field gradients and quadrupole couplings", "method": {"name": "r²SCAN", "program": "dft", "known_error": "These runs use's own PAW data, which differ from the ground state's."}, "notes": ["The gradients are for atoms at rest. Vzz is the tensor's principal value of largest size. A coupling is the size of eQVzz/h, for the isotope's tabulated quadrupole moment Q (Stone, IAEA, INDC(NDS)-0833, 2021).", "Spin–orbit coupling is left out, which can move the gradients at and beside Pt. In our tests it moved some heavy elements' by next to nothing, and Bi's in Bi₂Se₃ by over half.", "We haven't compared a gradient at Pt with measurement, so the known error doesn't cover it."], "caution": "Some of these results are doubtful; see the notes after them.", "values": {"sites": {"Li": {"Vzz_1e21_V_per_m2": 0.21, "asymmetry": 0.87, "isotope": "7Li", "quadrupole_coupling_size_MHz": 0.204, "highest_NQR_line_MHz": 0.114}, "Zr": {"Vzz_1e21_V_per_m2": 4.33, "asymmetry": 0.77, "isotope": "91Zr", "quadrupole_coupling_size_MHz": 18.4, "highest_NQR_line_MHz": 5.06}, "Pt": {"Vzz_1e21_V_per_m2": 7.11, "asymmetry": 0.92, "Vzz_axis": "along c"}}}, "structure": {"cell": {"a": 4.399, "b": 9.194, "c": 5.137}, "sites": [["Li", "4a", 0, 0, 0], ["Zr", "4c", 0, 0.2901, 0.25], ["Pt", "4c", 0, 0.604, 0.25]], "relaxed_in": "r²SCAN", "starting_structure": "a guess, made by putting other elements into another crystal's structure, and relaxing or resizing it with learned potentials"}, "ground_state": {"method": "r²SCAN", "program": "dft", "energy_above_hull_meV_per_atom": 0, "magnetic_order": "none"}, "notes_on_the_results": {"notes": ["By Löwdin's projections in the DFT code, Pt's d orbitals hold 8.96 electrons, and dxy + dx²−y² − (dxz + dyz)/2 − dz² is +0.05, with z along the axis of Vzz. These counts move charge from anions to cations, so they compare only between sites with like neighbours, and to about 0.03 electron. A positive imbalance makes Vzz more positive, but uneven p orbitals, which aren't counted, often outweigh it.", "The gradient at Pt is what is left of large parts that cancel.", "At Li and Zr, a coarser mesh of k-points may change the gradient by up to a quarter, or by 0.04 × 10²¹ V/m² where it is small.", "Where the asymmetry is near 1, Vzz's sign and axis say little."]}, "run_times": {"this_property": ["r²SCAN single point with electric field gradients (6 atoms, 3,900 k-points): 45 s on 4 vCPUs (Intel Xeon).", "r²SCAN single point with electric field gradients on a coarser k-mesh as a check (6 atoms, 1,920 k-points): 45 s on 4 vCPUs (Intel Xeon).", "r²SCAN single point (6 atoms, 864 k-points): 30 s on 4 vCPUs (Intel Xeon).", "Together these used 8.0 vCPU-minutes."]}}